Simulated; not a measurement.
{"material": "amorphous SiO₂/largely crystalline HfO₂ with an oxide layer of 50% Be and 50% V, at 10.9×10¹⁴ cations/cm²", "family": "thinner and thicker dipole layers between amorphous silica and largely crystalline hafnia", "design": {"dopant": "V", "codopant": "Be", "share": 50, "cations": 12}, "added_cations_1e14_per_cm2": {"Be": 5.44, "V": 5.44}, "method": "Learned potentials made this structure. NEP89 quenched the two films, and PET-MAD relaxed them, and then, with every mass set to 25 u, melted the middle of the stack at 5000 K, held it at 3200 K for 4.5 ps, cooled it to 1400 K in 9 ps and then to 100 K, and relaxed it. r²SCAN at 500 eV (PAW, Γ point, dipole correction) then relaxed it for up to 12 steps, towards 0.12 eV/Å. Atoms tagged 0 stayed where the potentials put them, and those tagged 2 moved as one body. The undoped stacks' and crystalline oxides' values were calculated beforehand in the DFT code, with the same PAW files. A threshold shift is the vacuum step of a blank, which is the same stack with a layer of HfO₂, less this stack's. The blank's layer has as many cations as this one. What HSE06 adds to the blank is taken from a blank with eight. No cell was tested for whether bonds still join the silica to the hafnia.", "check_against_measurements": "At this dose the method failed its check. With La, Al and Y, mean shifts from the blank were 0.37 V off, where predicting no shift gives 0.29, though the three came out in the measured order. From the stack with no layer, which wasn't the check's zero, they were 0.20 V off. The measured values were interpolated or scaled from other doses, and the other elements and quantities are unchecked at this one. No measured shift was compared for Be. No measured shift was compared for V.", "limits": "There is no silicon channel, gate metal or fixed charge, and the layer was put at the interface by hand. The potentials have no explicit long-range electrostatics. PET-MAD's energies favour large dipoles more than r²SCAN's do, so it probably exaggerates differences between layers. The slab's free faces can set its gap. The melt's height is fixed by an assumed volume for each oxide, which the added thickness mostly repeats.", "note": "This is one small glass. Its step scatters from glass to glass by 0.6 to 1.2 V, depending on the layer, so only the mean of many is a prediction. A state's shares are as the DFT code divides it among the atoms, and another division would give other shares.", "zero_of_the_shifts": "The blank only adds HfO₂ to HfO₂, which should shift nothing, yet its vacuum step lies 0.41 ± 0.05 V from that of the stack with no layer, for an unknown cause. So the zero of these shifts is unsure by about that much, and those from the blank were mostly more negative than the measured ones. This layer's mean shift is negative from the blank and positive from the stack with no layer, so the calculation doesn't show which way it moves a threshold.", "threshold_shift_of_all_cells_V": {"mean": -0.042, "standard_error": 0.078, "cells": 124, "mean_from_the_stack_with_no_layer": 0.357}, "r2SCAN": {"vacuum_step_hafnia_less_silica_eV": -0.86, "slab_gap_eV": 1.468, "highest_filled_state_shares": {"O": 0.96, "Si": 0.0, "Hf": 0.04, "V": 0.0, "Be": 0.0}, "lowest_empty_state_shares": {"O": 0.27, "Si": 0.02, "Hf": 0.0, "V": 0.71, "Be": 0.0}, "threshold_shift_V": -0.812, "largest_force_left_eV_per_angstrom": 0.171, "dopants": {"Be": {"effective_coordination_number": 3.7, "oxygen_bond_angstrom": 1.619, "share_of_its_oxygens_on_Si": 0.37, "share_of_its_oxygens_on_Hf": 0.58}, "V": {"effective_coordination_number": 4.12, "oxygen_bond_angstrom": 1.757, "share_of_its_oxygens_on_Si": 0.21, "share_of_its_oxygens_on_Hf": 0.5}}, "Si_O_Si_bridges": 42, "oxygens_on_one_Si": 12, "O_O_bonds": 0}, "structure_from_the_learned_potentials": {"cell_angstrom": [10.5, 10.5, 30.0], "elements": "O O O O O Si Si O Si Si Si Si O O O O O O Si O O O Si O Si Si O Si Si O O O O O O Si O O O O Si O O O O Si Si Si O O O Si Si Si O O O O O O O Si O O O Si O O Si Si O O Hf O O O Hf Hf O O O O Hf O O Hf O O Hf O Hf O O O Hf O O O O O Hf Hf O O O O O O O Hf O O O O O O O Hf Hf Hf Hf O O O O O Hf O O Hf Hf O O Hf Hf O O Hf Hf O Hf Hf O O O O O V V Be O O Be O V Be Be Be O V Be O O O O O O O O O O V O O O V O", "tags": "000111011101001011000011101100111010001100010100101011000010011110001111122112112121112111222211122221122222211211121122211122222212112112111221111111111111111111111111111111111", "positions_angstrom": [[0.65, 7.372, 8.696], [7.923, 1.244, 8.925], [8.606, 9.774, 5.912], [0.443, 1.171, 17.172], [1.011, 1.064, 11.461], [7.377, 7.137, 10.068], [7.054, 9.508, 6.354], [6.027, 7.909, 10.628], [8.533, 2.705, 9.203], [5.14, 8.049, 12.012], [3.577, 5.791, 7.287], [2.002, 6.492, 15.465], [9.646, 9.429, 8.22], [1.666, 3.479, 5.36], [8.819, 7.905, 10.179], [0.365, 2.667, 7.458], [9.167, 4.61, 12.065], [3.489, 7.619, 11.884], [6.63, 6.561, 7.09], [2.725, 1.775, 6.981], [2.504, 6.864, 6.688], [7.392, 6.573, 8.534], [1.6, 10.042, 11.48], [2.198, 2.893, 9.729], [5.981, 6.351, 14.656], [6.426, 0.661, 8.662], [5.531, 0.372, 9.947], [7.582, 4.412, 11.568], [10.016, 9.482, 6.651], [9.395, 3.806, 5.587], [10.039, 2.442, 9.8], [7.295, 5.871, 11.027], [0.714, 6.536, 12.311], [0.58, 0.2, 6.468], [2.865, 0.282, 18.537], [1.262, 1.297, 7.471], [8.175, 3.65, 7.9], [7.003, 2.709, 5.661], [7.659, 3.308, 10.408], [3.812, 4.365, 11.05], [0.353, 3.848, 6.311], [1.536, 0.612, 8.9], [5.041, 6.431, 7.378], [3.115, 10.248, 10.944], [3.737, 4.37, 6.541], [4.612, 0.319, 11.268], [5.783, 1.675, 5.97], [3.136, 2.977, 5.976], [7.428, 8.22, 18.122], [4.432, 2.27, 5.243], [5.657, 7.455, 15.872], [7.929, 3.869, 6.314], [2.536, 4.47, 10.002], [1.027, 1.802, 10.008], [6.676, 9.743, 7.927], [6.801, 7.912, 6.185], [5.627, 1.62, 7.604], [6.175, 0.134, 5.528], [3.675, 3.47, 13.52], [0.434, 5.36, 6.928], [0.163, 8.031, 6.235], [10.168, 8.456, 9.435], [0.622, 9.109, 10.588], [5.162, 9.659, 12.288], [9.158, 6.797, 18.996], [0.928, 6.899, 7.141], [2.892, 5.455, 8.718], [7.207, 5.324, 6.203], [4.611, 3.43, 12.188], [0.268, 4.92, 11.955], [1.057, 4.963, 10.517], [1.007, 3.956, 12.935], [8.526, 3.278, 20.743], [1.637, 0.236, 22.744], [10.381, 8.341, 24.754], [6.827, 3.152, 15.978], [5.133, 8.5, 20.823], [3.384, 1.652, 23.228], [6.934, 4.686, 20.376], [0.143, 7.299, 21.092], [6.885, 0.282, 24.699], [10.491, 2.32, 21.091], [10.382, 6.901, 23.231], [1.347, 5.708, 19.417], [8.762, 2.2, 19.141], [7.164, 6.474, 19.316], [5.132, 8.015, 22.94], [1.644, 9.292, 12.978], [1.434, 8.752, 20.798], [3.432, 4.574, 20.479], [5.133, 9.488, 24.329], [8.644, 5.487, 22.745], [3.383, 0.283, 24.7], [8.63, 8.013, 22.943], [5.264, 3.5, 20.74], [9.877, 3.608, 16.299], [10.314, 10.111, 14.981], [6.879, 8.341, 24.757], [5.133, 2.766, 22.937], [6.885, 5.531, 24.7], [5.133, 4.238, 24.328], [1.347, 3.99, 20.579], [4.964, 1.626, 14.797], [10.386, 5.532, 24.704], [3.383, 5.533, 24.702], [3.384, 8.343, 24.755], [8.644, 0.235, 22.745], [1.636, 5.485, 22.745], [10.385, 0.281, 24.702], [8.267, 4.679, 16.15], [8.148, 1.334, 14.532], [8.634, 2.764, 22.942], [3.393, 7.312, 21.136], [8.327, 8.796, 15.944], [6.828, 7.458, 21.129], [1.633, 8.014, 22.944], [7.052, 5.182, 17.675], [3.262, 6.258, 19.317], [3.382, 6.903, 23.23], [6.881, 6.902, 23.231], [1.634, 9.488, 24.33], [1.556, 5.095, 16.018], [9.947, 4.743, 20.521], [2.988, 7.273, 16.502], [5.138, 0.239, 22.744], [10.385, 3.091, 24.752], [8.634, 9.487, 24.33], [6.882, 3.092, 24.753], [1.636, 2.764, 22.94], [1.636, 4.237, 24.329], [6.431, 9.181, 16.638], [3.386, 3.092, 24.754], [0.36, 10.157, 20.062], [5.212, 3.822, 17.144], [6.882, 1.654, 23.229], [5.207, 2.903, 18.9], [9.453, 6.474, 16.456], [8.637, 4.237, 24.329], [0.032, 1.377, 19.137], [3.649, 1.916, 20.967], [1.273, 3.088, 16.556], [10.385, 1.65, 23.228], [5.134, 5.488, 22.743], [2.306, 8.216, 18.92], [10.409, 8.958, 17.429], [1.974, 9.758, 16.07], [5.644, 7.116, 13.239], [3.904, 0.531, 19.899], [2.059, 7.376, 12.932], [2.103, 3.271, 13.628], [1.952, 2.318, 14.82], [2.835, 6.27, 13.989], [3.592, 2.5, 14.999], [8.606, 9.523, 13.001], [9.155, 7.841, 17.366], [4.435, 6.432, 16.471], [1.04, 9.27, 14.547], [10.328, 6.209, 19.947], [6.371, 0.73, 16.979], [6.501, 1.37, 15.399], [0.373, 10.289, 16.469], [4.415, 9.264, 17.225], [7.457, 5.724, 14.619], [3.32, 9.793, 20.924], [4.263, 5.487, 17.77], [5.165, 7.301, 19.253], [6.811, 2.222, 21.205], [1.117, 7.675, 14.703], [5.421, 10.277, 19.741], [4.62, 1.842, 11.792], [4.931, 5.302, 15.363], [8.542, 10.097, 14.471], [3.534, 3.022, 16.515], [6.614, 10.042, 14.806], [1.321, 2.976, 18.84], [2.808, 9.179, 17.44], [6.183, 3.963, 12.373]]}, "structure_after_r2SCAN": {"cell_angstrom": [10.5, 10.5, 30.0], "elements": "O O O O O Si Si O Si Si Si Si O O O O O O Si O O O Si O Si Si O Si Si O O O O O O Si O O O O Si O O O O Si Si Si O O O Si Si Si O O O O O O O Si O O O Si O O Si Si O O Hf O O O Hf Hf O O O O Hf O O Hf O O Hf O Hf O O O Hf O O O O O Hf Hf O O O O O O O Hf O O O O O O O Hf Hf Hf Hf O O O O O Hf O O Hf Hf O O Hf Hf O O Hf Hf O Hf Hf O O O O O V V Be O O Be O V Be Be Be O V Be O O O O O O O O O O V O O O V O", "tags": "000111011101001011000011101100111010001100010100101011000010011110001111122112112121112111222211122221122222211211121122211122222212112112111221111111111111111111111111111111111", "positions_angstrom": [[0.65, 7.372, 8.696], [7.923, 1.244, 8.925], [8.606, 9.774, 5.912], [0.869, 1.698, 17.169], [1.044, 1.111, 11.446], [7.44, 7.186, 10.044], [7.054, 9.508, 6.354], [6.097, 7.995, 10.556], [8.557, 2.703, 9.195], [5.245, 8.173, 11.944], [3.577, 5.791, 7.287], [2.496, 6.918, 15.613], [9.646, 9.429, 8.22], [1.666, 3.479, 5.36], [8.871, 7.955, 10.181], [0.365, 2.667, 7.458], [9.338, 4.722, 12.089], [3.609, 7.716, 11.868], [6.63, 6.561, 7.09], [2.725, 1.775, 6.981], [2.504, 6.864, 6.688], [7.392, 6.573, 8.534], [1.673, 10.114, 11.431], [2.212, 2.941, 9.756], [6.383, 6.681, 14.549], [6.426, 0.661, 8.662], [5.568, 0.448, 9.968], [7.766, 4.501, 11.575], [10.016, 9.482, 6.651], [9.395, 3.806, 5.587], [10.065, 2.444, 9.77], [7.413, 5.947, 11.034], [0.892, 6.636, 12.537], [0.58, 0.2, 6.468], [3.565, 1.231, 18.199], [1.262, 1.297, 7.471], [8.175, 3.65, 7.9], [7.003, 2.709, 5.661], [7.791, 3.391, 10.42], [3.992, 4.392, 10.95], [0.353, 3.848, 6.311], [1.536, 0.612, 8.9], [5.041, 6.431, 7.378], [3.186, 10.378, 10.904], [3.737, 4.37, 6.541], [4.665, 0.437, 11.288], [5.783, 1.675, 5.97], [3.136, 2.977, 5.976], [7.867, 8.854, 17.816], [4.432, 2.27, 5.243], [6.116, 7.871, 15.685], [7.929, 3.869, 6.314], [2.629, 4.499, 10.029], [1.051, 1.836, 9.997], [6.676, 9.743, 7.927], [6.801, 7.912, 6.185], [5.627, 1.62, 7.604], [6.175, 0.134, 5.528], [3.921, 3.789, 13.48], [0.434, 5.36, 6.928], [0.163, 8.031, 6.235], [10.218, 8.49, 9.438], [0.719, 9.129, 10.564], [5.233, 9.766, 12.28], [9.556, 7.525, 18.843], [0.928, 6.899, 7.141], [2.892, 5.455, 8.718], [7.207, 5.324, 6.203], [4.804, 3.559, 12.148], [0.446, 5.036, 12.082], [1.234, 5.081, 10.652], [1.169, 4.042, 13.046], [8.978, 4.159, 20.596], [2.124, 1.103, 22.553], [10.868, 9.209, 24.563], [7.338, 3.664, 15.944], [5.608, 9.363, 20.612], [3.871, 2.52, 23.036], [7.32, 5.478, 20.196], [0.664, 8.157, 20.88], [7.373, 1.15, 24.508], [10.939, 3.156, 20.944], [10.869, 7.768, 23.04], [1.833, 6.539, 19.212], [9.175, 3.074, 19.003], [7.537, 7.222, 19.097], [5.62, 8.883, 22.749], [1.824, 9.445, 12.942], [1.982, 9.609, 20.659], [3.901, 5.411, 20.288], [5.621, 10.356, 24.138], [9.132, 6.355, 22.554], [3.871, 1.151, 24.509], [9.118, 8.881, 22.752], [5.679, 4.308, 20.626], [10.342, 4.079, 16.193], [10.778, 10.645, 14.888], [7.367, 9.209, 24.566], [5.62, 3.634, 22.746], [7.372, 6.399, 24.508], [5.621, 5.106, 24.137], [1.83, 4.828, 20.398], [5.442, 2.185, 14.829], [10.874, 6.4, 24.513], [3.871, 6.401, 24.511], [3.872, 9.211, 24.564], [9.132, 1.103, 22.554], [2.123, 6.353, 22.554], [10.873, 1.149, 24.511], [8.784, 5.214, 16.045], [8.662, 1.93, 14.38], [9.121, 3.632, 22.751], [3.86, 8.177, 20.912], [8.785, 9.267, 15.606], [7.269, 8.244, 20.904], [2.12, 8.881, 22.753], [7.629, 5.772, 17.554], [3.746, 7.094, 19.043], [3.869, 7.771, 23.038], [7.368, 7.77, 23.04], [2.121, 10.356, 24.139], [1.966, 5.569, 16.186], [10.447, 5.585, 20.367], [3.554, 7.603, 16.629], [5.626, 1.107, 22.553], [10.873, 3.959, 24.56], [9.121, 10.355, 24.138], [7.369, 3.96, 24.562], [2.124, 3.632, 22.749], [2.123, 5.105, 24.138], [6.885, 9.678, 16.262], [3.873, 3.959, 24.563], [0.82, 10.948, 19.957], [5.707, 4.304, 17.082], [7.37, 2.522, 23.038], [5.536, 3.312, 18.872], [9.93, 6.996, 16.296], [9.124, 5.105, 24.138], [0.394, 2.145, 19.08], [4.128, 2.748, 20.876], [1.721, 3.575, 16.552], [10.872, 2.518, 23.037], [5.622, 6.356, 22.552], [2.825, 9.136, 18.708], [10.8, 9.525, 17.261], [2.395, 10.311, 15.948], [5.862, 7.283, 13.132], [4.603, 1.526, 19.631], [2.257, 7.555, 13.024], [2.38, 3.465, 13.657], [2.411, 2.621, 14.918], [3.166, 6.557, 14.089], [4.018, 2.974, 15.008], [9.199, 10.187, 12.772], [9.579, 8.404, 17.148], [5.003, 6.88, 16.464], [1.477, 9.685, 14.579], [10.806, 7.046, 19.774], [7.027, 1.182, 16.806], [7.043, 1.938, 15.284], [0.798, 10.86, 16.393], [4.899, 9.919, 16.872], [7.865, 6.092, 14.45], [3.86, 10.729, 20.564], [5.027, 6.037, 17.861], [5.604, 8.209, 19.01], [7.281, 3.073, 21.041], [1.604, 8.082, 14.829], [6.051, 11.158, 19.6], [4.707, 1.945, 11.851], [5.376, 5.683, 15.37], [9.059, 10.686, 14.264], [3.996, 3.608, 16.482], [7.097, 10.641, 14.509], [1.774, 3.664, 18.73], [3.362, 10.158, 17.352], [6.374, 4.042, 12.375]]}, "run_times": ["melt and quench of 2 cells with the learned potential PET-MAD, 64 runs (177 atoms): 2,160 to 5,797 s each on 4 vCPUs (AMD EPYC, Intel Xeon).", "r²SCAN relaxation, 128 runs (177 atoms): 133 to 955 s each on 16 vCPUs (AMD EPYC, Intel Xeon).", "HSE06 single point, 4 runs (177 atoms): 702 to 1,275 s each on 16 vCPUs (AMD EPYC, Intel Xeon)."]}